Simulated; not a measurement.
{"formula": "K3Hg4F12", "space_group": "Im-3", "property": "Bader charges", "method": {"name": "r²SCAN, with Bader's analysis of the density", "program": "our DFT code", "known_error": "In our tests on over 100 crystals, our DFT code's and VASP's mean charges of an element differed by 0.01 e in the median, and by about 0.3 e at most, in perchlorates, where our DFT code's match a calculation with all the electrons."}, "notes": ["A Bader charge is not an oxidation state: in a salt it's usually smaller, and in an alloy it also counts how the atoms share the space.", "Our own script averages the atoms' charges, and gives any maximum of the density on a bond between two like atoms of a non-metal or metalloid to those atoms.", "Electrons between the atoms, as in an electride, count as an atom's unless the density has a maximum there.", "The values leave out spin–orbit coupling."], "caution": "The crystal's structure or ground state is in some doubt; see the notes after the results.", "values": {"mean_charges_e": {"K": 0.91, "Hg": 1.41, "F": -0.7}, "mean_basin_volumes_Å3": {"K": 19.7, "Hg": 17.7, "F": 15.7}}, "structure": {"cell": {"a": 8.811}, "sites": [["K", "6b", 0, 0.5, 0.5], ["Hg", "8c", 0.25, 0.25, 0.25], ["F", "24g", 0, 0.231, 0.2975]], "relaxed_in": "r²SCAN", "starting_structure": "a calculated one from the Alexandria database"}, "ground_state": {"method": "r²SCAN", "program": "our DFT code", "energy_above_hull_meV_per_atom": 17, "magnetic_order": "none"}, "notes_on_the_results": {"notes": ["The basins leave out 7% of the cell, where the density is under 0.001 electrons per bohr³.", "The remaining notes are on the crystal's structure and ground state.", "By the formula's charges, there are holes on its Hg or its anions, which r²SCAN may spread too far. So the real crystal may have moments or a gap, as most other salts with such holes do in our calculations."]}, "run_times": {"this_property": ["Our DFT code, r²SCAN single point with Bader charges (19 atoms, 256 k-points): 36 s on 4 vCPUs (Intel Xeon)."]}}